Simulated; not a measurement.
{"formula": "CrSbO4", "space_group": "Cmmm", "property": "phonon spectrum", "method": {"name": "harmonic phonons by finite displacements in r²SCAN+U", "program": "The DFT code for the forces and phonopy 4.13 for the interpolation, with our own scripts for the force constants and sums", "known_error": "In our tests of r²SCAN on magnetic insulators, mostly with a U, the highest optical frequency at Γ, without any longitudinal shift, was typically 1% from the measured one and at worst 35% (17 crystals), and the entropy, which lacks the spins' part, up to 22% too low (4)."}, "notes": ["The force constants are from frozen waves at 10 distinct wavevectors, on a superlattice that is at least 9 Å across.", "Its magnetic state has less symmetry than its space group, as has any distortion that comes with it, which can split modes, and where it makes two kinds of one named point, the softer is listed.", "The LO–TO splitting is from Born charges and ε∞ found by perturbation theory with PBEsol+U, on the crystal as relaxed in PBEsol+U, with a U of 2.8 eV on Cr, so the longitudinal modes and the highest frequency are less sure than the rest.", "The optical frequencies at Γ are without the shift of the longitudinal modes.", "On a superlattice under 10 Å across the displacements may be off by 5% or more, since it has few of the long waves on which they rest.", "The sums over the modes are given whether or not the crystal survives to each temperature, and leave out anharmonicity, thermal expansion and the spins' part.", "An instability between the calculated wavevectors could be missed, as could a weak one to a uniform strain.", "The Debye temperature is that of a Debye spectrum with the same mean frequency, and can lie far from the usual one, which rests on the sound waves.", "The dispersion's lines are in the reciprocal axes of the conventional cell, and run from Γ up to the wave that doubles the primitive cell. A point with * is interpolated, which is least sure for the lowest branches, and can make a real mode imaginary. At ζ = 0 the longitudinal modes have their shift for that direction. On a superlattice under 10 Å across, a low mode with * can be off by half or more, as one was in our test of HfVGe. The moments make some equivalent directions unlike. Each line is only one of those, and its indices don't say which.", "Wavevectors q are in the reciprocal axes of the conventional cell.", "The values leave out spin–orbit coupling.", "The remaining notes are on the crystal's structure and ground state.", "In our tests on oxides, the gap in r²SCAN with a U missed measured ones by 0.5 eV on average, and was about as often too wide as too narrow.", "r²SCAN+U can choose the wrong magnetic order, or give one to a crystal that really has none."], "structure": {"cell": {"a": 6.391, "b": 6.563, "c": 3.09}, "sites": [["Cr", "2a", 0, 0, 0], ["Sb", "2c", 0.5, 0, 0.5], ["O", "4h", 0.1948, 0, 0.5], ["O", "4i", 0, 0.3049, 0]], "relaxed_in": "r²SCAN+U (U = 1 eV on Cr)", "starting_structure": "a calculated one from the Materials Project"}, "values": {"has_imaginary_modes": false, "highest_frequency_cm-1": 807, "optical_frequencies_at_gamma_cm-1": [130, 205, 282, 311, 355, 379, 400, 503, 504, 521, 581, 590, 674, 688, 781], "highest_longitudinal_frequency_at_gamma_cm-1": 788, "frequencies_at_zone_boundary_cm-1": {"q = (1, 0, 1/2)": [100, 202, 224, 271, 272, 283, 301, 322, 351, 417, 533, 539, 553, 553, 594, 666, 731, 736], "q = (1, 0, 0)": [115, 125, 125, 198, 243, 245, 291, 302, 412, 431, 504, 509, 526, 581, 594, 673, 754, 790], "q = (1/2, 1/2, 0)": [120, 162, 180, 182, 200, 276, 287, 326, 390, 400, 479, 533, 541, 571, 649, 652, 772, 804], "q = (1/2, 1/2, 1/2)": [134, 195, 225, 261, 275, 283, 289, 314, 382, 422, 515, 546, 554, 599, 640, 690, 710, 712], "q = (0, 0, 1/2)": [143, 206, 267, 269, 286, 288, 311, 312, 345, 380, 513, 551, 580, 603, 619, 670, 721, 723]}, "dispersion_cm-1": {"(ζ, 0, 0)": {"ζ = 0": [0, 0, 0, 130, 205, 282, 355, 357, 398, 400, 503, 504, 521, 581, 590, 688, 781, 788], "ζ = 1/4*": [56, 61, 119, 151, 204, 283, 348, 352, 390, 402, 482, 518, 529, 588, 591, 685, 773, 801], "ζ = 1/2*": [95, 105, 190, 197, 201, 280, 307, 333, 395, 409, 474, 521, 537, 585, 603, 678, 769, 807], "ζ = 3/4*": [117, 123, 164, 198, 224, 266, 293, 310, 412, 416, 485, 521, 530, 582, 600, 672, 761, 798], "ζ = 1": [115, 125, 125, 198, 243, 245, 291, 302, 412, 431, 504, 509, 526, 581, 594, 673, 754, 790]}, "(0, ζ, 0)": {"ζ = 0": [0, 0, 0, 130, 205, 299, 311, 379, 394, 400, 503, 504, 521, 590, 674, 688, 735, 781], "ζ = 1/4*": [26, 49, 88, 146, 199, 287, 309, 364, 388, 412, 501, 509, 528, 584, 671, 677, 741, 783], "ζ = 1/2*": [63, 96, 162, 183, 188, 242, 303, 340, 390, 424, 504, 509, 539, 572, 642, 673, 751, 787], "ζ = 3/4*": [99, 121, 159, 190, 222, 230, 296, 317, 404, 429, 505, 508, 532, 576, 608, 673, 756, 789], "ζ = 1": [115, 125, 125, 198, 243, 245, 291, 302, 412, 431, 504, 509, 526, 581, 594, 673, 754, 790]}, "(0, 0, ζ)": {"ζ = 0": [0, 0, 0, 130, 211, 282, 311, 355, 379, 400, 504, 521, 581, 589, 674, 688, 709, 781], "ζ = 1/8*": [59, 68, 122, 154, 241, 275, 305, 349, 369, 395, 503, 531, 577, 587, 671, 685, 711, 774], "ζ = 1/4*": [110, 129, 206, 229, 260, 292, 306, 332, 343, 378, 502, 553, 568, 583, 668, 673, 714, 757], "ζ = 3/8*": [138, 178, 256, 262, 280, 305, 308, 310, 351, 361, 508, 556, 573, 586, 648, 669, 716, 737], "ζ = 1/2": [143, 206, 267, 269, 286, 288, 311, 312, 345, 380, 513, 551, 580, 603, 619, 670, 721, 723]}}, "density_of_states": {"bin_width_cm-1": 50, "percent_of_modes": [0, 1, 7, 7, 8, 13, 10, 8, 2, 2, 9, 12, 4, 6, 6, 5, 0]}, "mean_frequency_cm-1": 423, "mean_frequency_by_element_cm-1": {"Cr": 320, "Sb": 243, "O": 493}, "debye_temperature_of_the_mean_frequency_K": 811, "widest_gap_cm-1": 43, "branch_groups": [{"branches": 10, "range_cm-1": [0, 431], "kinetic_energy_percent": {"O": 45, "Sb": 27, "Cr": 27}}, {"branches": 8, "range_cm-1": [474, 807], "kinetic_energy_percent": {"O": 93}}], "zero_point_energy_meV_per_atom": 78.6, "vibrational_free_energy_meV_per_atom": {"50 K": 79, "100 K": 78, "200 K": 72, "298 K": 60, "600 K": -11, "1000 K": -159}, "vibrational_entropy_J_per_K_mol_atoms": {"50 K": 0.4, "100 K": 2.6, "200 K": 8.8, "298 K": 14.9, "600 K": 29.2, "1000 K": 41.2}, "isochoric_heat_capacity_J_per_K_mol_atoms": {"50 K": 1.3, "100 K": 5.4, "200 K": 13.0, "298 K": 17.6, "600 K": 22.6, "1000 K": 24.0}, "isochoric_specific_heat_at_298_K_J_per_g_K": 0.443, "mean_on_site_force_constant_N_per_m": {"Cr": 358, "Sb": 575, "O": 262}, "rms_displacement_along_one_axis_at_298_K_Å": {"Cr": 0.052, "Sb": 0.049, "O": 0.069}, "rms_displacement_along_one_axis_at_0_K_Å": {"Cr": 0.035, "Sb": 0.027, "O": 0.052}, "rms_displacement_by_axis_at_298_K_Å": {"Cr": {"a": 0.053, "b": 0.053, "c": 0.049}, "Sb": {"a": 0.047, "b": 0.055, "c": 0.043}, "O": {"a": 0.072, "b": 0.075, "c": 0.059}}}, "ground_state": {"method": "r²SCAN+U", "program": "dft", "energy_above_hull_meV_per_atom": 10, "magnetic_order": "antiferromagnetic"}, "notes_on_the_results": {"notes": ["The zone's boundary is listed only where a wave doubles the cell. The softest mode there has 75% of its kinetic energy on Sb and 25% on O, and moves the atoms mostly along b.", "The forces are those of its calculated antiferromagnetic order at 0 K.", "The remaining notes are on the crystal's structure and ground state.", "The crystal lies 10 meV per atom above another structure of this formula, one built by analogy with a form of VSbO₄, in space group I4_1md."]}, "run_times": {"this_property": ["r²SCAN+U single point, 80 runs (spin-polarised): from 9 s (12 atoms, 192 k-points) to 46 s (48 atoms, 48 k-points) on 16 vCPUs, summing to 30 min.", "PBEsol+U single point, 2 runs (12 atoms, spin-polarised): 10 s (72 k-points) and 22 s (280 k-points) on 4 vCPUs.", "PBEsol+U relaxation (12 atoms, 72 k-points, spin-polarised, 5 steps): 17 s on 4 vCPUs (Intel Xeon Platinum 8488C).", "PBEsol+U single point with band energies (12 atoms, 280 k-points, bands at 158 k-points, spin-polarised): 12 s on 16 vCPUs (AMD EPYC).", "PBEsol+U single point with band energies, 2 runs (12 atoms, 280 k-points, spin-polarised): 11 s (bands at 31 k-points) and 40 s (bands at 20 k-points) on 4 vCPUs.", "PBEsol+U DFPT permittivity and Born charges with their ground state (12 atoms, 180 k-points, 720-point k-mesh for the field's response in a reduced basis, 1,008-point k-mesh for the sum of the electric susceptibility, spin-polarised): 3.4 min on 16 vCPUs (AMD EPYC).", "phonopy, phonon spectrum and thermal properties from given force constants (6 atoms): 2 s on 4 vCPUs (AMD EPYC).", "phonopy, phonon density of states from given force constants (6 atoms): 2 s on 4 vCPUs (AMD EPYC).", "phonopy, phonon dispersion from given force constants (6 atoms): 2 s on 4 vCPUs (AMD EPYC).", "Together these used 9.2 vCPU-hours."]}}